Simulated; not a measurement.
{"formula": "YBiMg2O6", "space_group": "R3", "property": "band gap under pressure", "method": {"name": "r²SCAN, from cells of slightly less and more volume with the shape and atoms relaxed, at 0 K", "program": "dft", "known_error": "In our tests of r²SCAN on nine mostly stiff crystals without moments, the gap's dE/d ln V was on average 1.0 eV from the measured one and its dE/dP 7 meV per GPa, though a soft crystal's error per GPa can be many times that."}, "notes": ["The slopes leave out spin–orbit coupling, which can change them.", "The remaining notes are on the crystal's structure and ground state.", "The gap in r²SCAN is typically 20 to 30% too narrow, by our tests."], "caution": "Some of these results are doubtful; see the notes after them.", "values": {"gap_slope_with_pressure_meV_per_GPa": 17.1, "gap_slope_with_log_volume_eV": -2.23, "least_direct_gap_slope_with_log_volume_eV": null, "hydrostatic_bulk_modulus_GPa": 130}, "structure": {"cell": {"a": 5.406, "c": 14.452}, "sites": [["Y", "3a", 0, 0, 0], ["Bi", "3a", 0, 0, 0.4885], ["Mg", "3a", 0, 0, 0.2814], ["Mg", "3a", 0, 0, 0.7844], ["O", "9b", 0.0056, 0.3105, 0.884], ["O", "9b", 0.028, 0.635, 0.0545]], "relaxed_in": "r²SCAN", "starting_structure": "a calculated one from the Alexandria database"}, "ground_state": {"method": "r²SCAN", "program": "dft", "energy_above_hull_meV_per_atom": 25, "band_gap_eV": 2.36, "band_gap_with_spin_orbit_eV": 2.38, "magnetic_order": "none"}, "notes_on_the_results": {"notes": ["With 2% less and more volume (steps of 0.02 in ln V), and the shape and atoms relaxed, the pressure changes by +2.68 and −2.52 GPa, which is a bulk modulus of 130 GPa. Each 1% of volume changes a by 0.27% and c by 0.46%.", "The r²SCAN gap changes by +41 meV when squeezed and by −48 meV when stretched, so dE/d ln V is −2.23 eV and dE/dP is 17.1 meV per GPa.", "The least direct gap changes by +46 meV when squeezed and by −54 meV when stretched. Those make no single slope. The squeezed side alone gives a dE/d ln V of −2.29 eV and the stretched side −2.69, and neither counts as a result."]}, "run_times": {"this_property": ["r²SCAN relaxation in a fixed cell, 5 runs (10 atoms, 7×7×7 k-mesh): from 10 s (2 steps) to 16 s (5 steps) on 16 vCPUs (AMD EPYC), summing to 62 s.", "r²SCAN single point with band energies, 3 runs (10 atoms, 98 k-points): from 12 s to 13 s (both of those: bands at 54 k-points) on 4 vCPUs (AMD EPYC), summing to 38 s.", "Together these used 19 vCPU-minutes."]}}